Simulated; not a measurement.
{"formula": "Li3Pb2USe6", "space_group": "C2/m", "property": "magnetic ordering temperature, exchange couplings and magnons", "method": {"name": "r²SCAN+rVV10 fit to collinear orders' energies, with a classical Monte Carlo", "program": "The DFT code and UppASD 6.0.2", "known_error": "Our tests had too few crystals with such spins to give its error."}, "notes": ["The couplings are from the energies of collinear orders, with the relaxed crystal held. 10 runs were made, in cells of up to 24 atoms. The k-meshes have 18 to 24 points.", "The Curie–Weiss temperature is much rougher than an ordering temperature, and can have the wrong sign where couplings compete.", "With the same couplings, quantum spins S would have mean-field and Curie–Weiss temperatures (S + 1)/S times as large as these classical ones.", "The remaining notes are on the crystal's structure and ground state.", "A partly filled 5f shell has several states in r²SCAN, and a calculation can end in one that is up to 0.1 eV per atom above the lowest, with another gap and another ranking of the magnetic orders.", "The ground state's moments on uranium are the spins alone, without the orbital moments that spin–orbit coupling brings. The real moments on uranium, and their order, may be quite different, or they may vanish.", "r²SCAN puts the filled 5f levels of uranium too high and the empty ones too low, so the real gap may be much wider than r²SCAN's.", "With spin–orbit coupling a gap in r²SCAN+rVV10 is usually too narrow, so it needn't be nearer the real one than the gap without.", "r²SCAN+rVV10 can choose the wrong magnetic order, or give one to a crystal that really has none."], "caution": "Some of these results are doubtful; see the notes after them.", "values": {"neel_temperature_K": null}, "structure": {"cell": {"a": 7.249, "b": 12.706, "c": 6.807, "beta": 110.42}, "sites": [["Li", "2a", 0, 0, 0], ["Li", "4g", 0, 0.3472, 0], ["Pb", "4h", 0, 0.1698, 0.5], ["U", "2d", 0, 0.5, 0.5], ["Se", "4i", 0.2728, 0, 0.7498], ["Se", "8j", 0.2376, 0.3483, 0.7629]], "relaxed_in": "r²SCAN+rVV10", "starting_structure": "a calculated one from the Alexandria database"}, "ground_state": {"method": "r²SCAN+rVV10", "program": "dft", "energy_above_hull_meV_per_atom": 8, "magnetic_order": "antiferromagnetic"}, "notes_on_the_results": {"notes": ["Because of the f moments of U, none of the figures below is given as a value.", "They are fitted to E = −Σ J e·e over pairs of unit vectors, so a positive J favours parallel spins. There are 5 couplings, out to 9.1 Å, which take in those of longer bonds. They have as many terms as there are energies, so nothing tests the fit. The spins are U 1.0 μB, as their shares of the net moment when all are parallel. Spin–orbit coupling is left out, and the functional describes the f moments of U badly, so what follows may be far from the truth.", "The chief couplings in meV, each with the first atom's number of such neighbours and how their spins lie: U–U −0.53 (2 at 6.81 Å, opposed), −0.01 (2 at 7.25 Å, parallel), −0.02 (4 at 7.31 Å, parallel), −1.05 (2 at 8.03 Å, opposed), −0.17 (4 at 9.09 Å, opposed).", "All of one atom's couplings add up to: U +3.73 meV. In such a sum each counts as positive where it favours this order. In the model, parallel spins lie 3.8 meV per spin above this order, with the structure held.", "In the model this order is stable against every small turn, so no spiral, canting or other order lies lower.", "In a classical Monte Carlo (UppASD) it orders at 9.8 K, against 14 K in mean field. The order's stiffness depends on distant couplings, which stand in for all longer ones, so the Monte Carlo's figure is rough. The Curie–Weiss temperature is −15 K for these classical spins.", "Magnons, by UppASD's linear spin-wave theory without anisotropy: their band is 7.7 meV wide, and long waves travel at 8.0 km/s in the fastest direction and 2.9 in the slowest. But the long waves depend too much on distant couplings for that to be given as a value.", "The remaining notes are on the crystal's structure and ground state.", "The ground state's band edges weren't searched for again with spin–orbit coupling, so its gap with that may be too wide."]}, "run_times": {"this_property": ["r²SCAN+rVV10 single point, 10 runs (24 atoms, spin-polarised): from 7 s to 26 s (both of those: 24 k-points) on 16 vCPUs, summing to 1.9 min.", "UppASD, classical Heisenberg Monte Carlo temperature scan with the model's ground state and spin waves (2 spins and 14 couplings per cell, supercells of some thousands of spins): 12 s on 16 vCPUs (Intel Xeon).", "Together these used 34 vCPU-minutes."]}}